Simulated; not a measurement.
{"formula": "Ag2PbRhF8", "space_group": "P2/m", "property": "band gap", "method": {"name": "HSE06, without phonons or spin–orbit coupling", "program": "dft", "known_error": "In our tests HSE06 and r²SCAN disagreed on which magnets are half-metals, as on Co₂MnSi and Co₂FeSi, and we have no test of one spin's gap against measurement."}, "notes": ["HSE06 exaggerates a metal's splitting of the spins, and can make a half-metal of one that really has no such gap, or no moments.", "The calculation keeps the crystal's symmetry, so it could miss a gap that needs orbitals or charges to order, or atoms to pair.", "Spin–orbit coupling, which is left out, can open a gap in a partly filled 4d or 5d shell.", "An atomic sphere holds only a third to three quarters of a 4d or 5d ion's spin.", "The remaining notes are on the crystal's structure and ground state.", "Without a U, r²SCAN can turn an insulating oxide or halide with moments into a metal.", "r²SCAN can give a metal moments that are too large, or that the real one lacks, and can choose the wrong order."], "structure": {"cell": {"a": 4.371, "b": 7.369, "c": 5.416, "beta": 97.58}, "sites": [["Ag", "2i", 0, 0.2564, 0], ["Pb", "1g", 0.5, 0, 0.5], ["Rh", "1h", 0.5, 0.5, 0.5], ["F", "2m", -0.0109, 0, 0.2451], ["F", "2n", 0.1121, 0.5, 0.2784], ["F", "4o", 0.407, 0.2998, 0.7189]], "relaxed_in": "r²SCAN", "starting_structure": "a calculated one from the Alexandria database"}, "values": {"band_gap_eV": 0.0, "gap_of_one_spin_eV": 3.52, "sizes_of_the_largest_moments_within_atomic_spheres_μB": {"Ag": 0.23, "Rh": 0.2}}, "ground_state": {"method": "r²SCAN", "program": "dft", "energy_above_hull_meV_per_atom": 34, "band_gap_eV": 0.0, "band_gap_with_spin_orbit_eV": 0.0, "magnetic_order": "ferromagnetic"}, "notes_on_the_results": {"notes": ["It is a half-metal in HSE06: the majority spin has a gap of 3.52 eV, with the Fermi level about 0.4 eV above the gap's lower edge.", "In r²SCAN it is a half-metal too.", "The remaining notes are on the crystal's structure and ground state.", "The ground state's Fermi level lies about 0.3 eV below a gap of about 1.6 eV, with 1 hole between them for every 12 atoms."]}, "run_times": {"this_property": ["HSE06 single point with band energies (12 atoms, 90 k-points, bands at 11 k-points, spin-polarised): 2.0 min on 16 vCPUs (Intel Xeon).", "PBEsol+U single point (12 atoms, 20 k-points, spin-polarised): 18 s on 4 vCPUs (Intel Xeon).", "HSE06 single point (12 atoms, 90 k-points, spin-polarised): 82 s on 16 vCPUs (Intel Xeon).", "Together these used 55 vCPU-minutes."]}}